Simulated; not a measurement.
{"material": "amorphous Sb₄₃Si₁₉Se₂₈Te₁₀", "family": "selector and phase-change alloys", "design": {"base": "Sb", "second": "Te", "second_percent": 10, "third": "Se", "third_percent": 28, "fourth": "Si", "fourth_percent": 19}, "nominal_atomic_percent": {"Sb": 43.0, "Se": 28.0, "Si": 19.0, "Te": 10.0}, "method": "One cell of this glass, which learned potentials quenched from the melt and DFT then relaxed. One cell's values scatter about the glass's. The melts were cooled under a load, which was chosen to bring six trial glasses near their measured densities. So fast a quench leaves more disorder than a real glass has, and the composition may really crystallise or unmix. VASP then calculated the cells in r²SCAN+rVV10 at one k-point, without spin. A cell counts as relaxed if no force is over 0.15 eV/Å. A learned potential proposes how the ions follow a strain or a field, and directions in which it slides are pinned. That can leave one cell's modulus a fifth too high. The moduli are Voigt's averages, an upper bound. Neighbours are counted within 0.4 Å of the sum of their covalent radii but not across four-membered rings, and their means are over the atoms. The mean bond length averages each kind of bond's median. The formation energy is from the elements' crystals and molecules, whose runs had their own cutoff and k-meshes, with no correction. The electrons' responses are plain r²SCAN's. The spectrum is of independent electrons on a finer mesh, with the empty bands raised by HSE06's shift. Tauc's line is fitted where α is 100,000 to 400,000 per cm. The index is at 1550 nm, from that spectrum alone. The index leaves out the defects' absorption, below the Tauc gap or under 0.25 eV in r²SCAN. A nearly gapless cell's index can be a fifth from the others'.", "check_against_measurements": {"summary": "Against measurements on chalcogenide films and glasses, this method's mean error, and its root-mean-square error in a change, were: density 3% low and 4% (32 cases, and 1 with no value); Young's modulus 14% low and 20% (32 cases); index 7% high and 11% (18 cases); dielectric constant κ 4% high and 24% (8 cases, and 2 with no value); Tauc gap 22% low and 29% (27 cases). Over amorphous materials of all sorts, they were 1% high and 2% for 50 bond lengths, and 1% high and 13% for 53 coordination numbers. Between like materials the Tauc gap did no better than predicting no change. There were too few cases to judge dielectric constant κ. No formation energy or thermal conductivity was compared.", "properties": {"density": {"bar": "met", "least_change_taken_as_resolved": "10%"}, "Young's modulus": {"bar": "missed, with an error in a change of 20%, against a bar of 13% and 44% for predicting no change", "least_change_taken_as_resolved": "22%"}, "refractive index": {"bar": "missed, with an error in a change of 11%, against a bar of 3.5% and 22% for predicting no change", "least_change_taken_as_resolved": "13%"}, "mean bond length": {"bar": "missed, with an error in a change of 2.7% among films, against a bar of 2% and 22% for predicting no change", "least_change_taken_as_resolved": "4%"}, "mean coordination number": {"bar": "missed, with an error in a change of 13% (15% among films), against a bar of 10% and 69% for predicting no change", "least_change_taken_as_resolved": "17%"}}, "failed": {"Tauc gap, between like materials": "an error in a change of 29%, against a bar of 9% and 24% for predicting no change"}}, "atoms_in_the_cell": {"Sb": 42, "Se": 28, "Si": 19, "Te": 10}, "density_g_per_cm3": 4.914, "youngs_modulus_gpa": 25.611, "mean_coordination": 2.848, "mean_bond_length_angstrom": 2.622, "formation_energy_ev_per_atom": -0.078, "bulk_modulus_gpa": 18.695, "shear_modulus_gpa": 10.07, "failures": [], "structure_from_the_learned_potential": {"cubic_cell_side_angstrom": 14.504, "positions_angstrom": {"Sb": [[1.22, 3.649, 4.597], [11.185, 11.132, 12.831], [8.814, 11.609, 9.248], [0.65, 14.336, 8.69], [1.105, 9.784, 12.192], [0.141, 2.067, 10.394], [14.264, 4.768, 7.655], [7.304, 6.98, 13.873], [14.334, 9.061, 0.186], [3.001, 2.297, 7.842], [5.318, 2.036, 9.501], [4.944, 13.865, 6.093], [13.306, 13.462, 12.583], [1.98, 11.564, 2.603], [7.543, 12.264, 14.107], [5.838, 1.096, 3.971], [13.282, 0.323, 1.628], [8.684, 7.527, 11.353], [10.808, 0.298, 0.077], [1.52, 12.509, 12.88], [10.758, 2.593, 7.427], [11.878, 2.818, 10.54], [3.367, 2.544, 13.094], [0.536, 1.504, 13.202], [2.734, 13.233, 10.345], [8.525, 4.085, 10.847], [5.931, 0.224, 14.313], [8.588, 10.456, 11.853], [6.676, 4.379, 8.662], [2.201, 5.228, 12.943], [1.863, 4.286, 9.69], [6.255, 4.554, 12.614], [0.225, 7.611, 7.187], [10.234, 12.114, 0.836], [13.93, 4.236, 13.157], [12.866, 12.986, 9.832], [8.956, 1.272, 11.721], [7.062, 0.422, 7.825], [13.997, 10.289, 9.823], [9.707, 14.421, 9.304], [3.925, 3.869, 5.596], [9.301, 1.328, 2.402]], "Se": [[12.568, 2.72, 2.368], [11.589, 13.839, 3.403], [4.854, 8.145, 4.11], [3.153, 9.154, 9.497], [12.74, 1.01, 6.679], [14.141, 11.4, 1.419], [10.074, 12.519, 6.012], [6.886, 8.451, 7.518], [11.84, 4.087, 5.418], [1.32, 7.461, 4.777], [7.234, 5.533, 5.363], [13.556, 12.091, 6.157], [13.122, 6.196, 2.129], [10.418, 8.514, 1.227], [6.683, 0.048, 11.805], [7.542, 13.949, 2.831], [5.009, 8.131, 13.301], [10.254, 5.74, 8.267], [12.148, 9.327, 4.383], [4.8, 11.786, 12.959], [2.138, 11.313, 6.873], [3.223, 13.458, 1.271], [3.817, 6.0, 7.127], [8.511, 8.608, 4.174], [6.731, 10.463, 1.295], [9.396, 5.204, 2.588], [3.054, 9.648, 1.194], [10.692, 5.275, 13.823]], "Si": [[1.589, 3.989, 2.05], [12.265, 5.084, 9.336], [13.902, 4.18, 1.252], [4.934, 10.131, 14.444], [3.341, 7.77, 5.788], [3.559, 0.77, 2.614], [10.942, 6.052, 6.042], [1.873, 11.071, 9.178], [10.957, 6.3, 1.352], [3.322, 2.654, 1.195], [12.338, 7.916, 6.203], [3.575, 9.595, 7.284], [11.642, 10.815, 6.071], [12.028, 13.687, 5.615], [9.161, 6.43, 4.526], [11.015, 7.179, 12.498], [5.734, 10.426, 7.248], [11.811, 8.884, 13.919], [6.744, 7.754, 5.34]], "Te": [[6.307, 11.63, 5.124], [12.949, 6.962, 10.887], [2.664, 6.13, 1.265], [11.007, 9.261, 7.893], [8.31, 2.124, 5.947], [5.125, 4.418, 1.616], [6.003, 11.86, 9.31], [5.088, 5.913, 10.413], [7.449, 2.589, 0.525], [1.67, 0.861, 4.321]]}}, "structure_relaxed_by_dft": {"cubic_cell_side_angstrom": 14.561, "positions_angstrom": {"Sb": [[1.459, 4.038, 4.568], [11.234, 11.231, 12.867], [8.899, 11.523, 9.435], [0.604, 14.427, 8.632], [1.177, 10.006, 12.29], [0.492, 2.103, 10.445], [14.265, 4.746, 7.412], [7.444, 7.087, 13.894], [14.489, 9.104, 0.157], [3.133, 2.342, 7.551], [5.181, 2.356, 9.546], [4.722, 13.772, 6.373], [13.525, 13.714, 12.812], [2.027, 11.445, 2.704], [7.936, 12.517, 14.106], [5.498, 1.07, 4.28], [13.374, 0.5, 1.857], [8.914, 7.487, 11.359], [11.013, 0.448, 0.124], [1.699, 12.738, 12.876], [10.519, 2.564, 7.697], [12.228, 2.792, 10.389], [3.124, 2.098, 13.388], [0.335, 1.488, 13.933], [2.687, 13.181, 10.165], [8.634, 3.966, 11.176], [5.682, 14.327, 14.299], [8.584, 10.372, 12.037], [7.006, 4.42, 8.776], [2.386, 4.925, 12.918], [1.869, 4.356, 9.228], [6.202, 4.774, 12.586], [0.309, 7.547, 7.012], [10.48, 12.319, 0.918], [14.082, 4.152, 13.203], [12.913, 13.269, 10.044], [8.639, 1.013, 11.916], [6.829, 0.465, 8.037], [13.874, 10.502, 10.129], [9.434, 14.428, 9.397], [4.214, 3.986, 5.411], [9.037, 1.434, 2.328]], "Se": [[12.663, 2.944, 2.421], [11.243, 14.371, 3.568], [4.981, 8.16, 4.063], [3.008, 9.079, 9.457], [12.35, 0.786, 7.071], [14.265, 11.38, 1.454], [9.919, 12.252, 5.995], [6.931, 8.467, 7.463], [11.428, 3.791, 5.507], [1.479, 7.441, 4.641], [7.409, 5.528, 5.318], [13.419, 12.286, 5.952], [13.333, 6.337, 2.146], [10.568, 8.601, 1.167], [6.235, 0.108, 11.746], [7.167, 14.196, 2.787], [5.233, 8.371, 13.221], [10.423, 5.823, 8.354], [12.257, 9.267, 4.334], [4.782, 11.942, 13.021], [1.926, 11.156, 6.818], [2.859, 13.566, 1.441], [3.988, 6.023, 7.086], [8.622, 8.65, 4.159], [6.95, 10.708, 1.195], [9.609, 5.296, 2.562], [3.234, 9.681, 1.193], [10.905, 5.335, 13.888]], "Si": [[1.775, 4.189, 1.994], [12.5, 5.123, 9.315], [14.094, 4.283, 1.269], [5.103, 10.282, 14.515], [3.46, 7.762, 5.739], [3.26, 0.734, 2.899], [11.009, 5.947, 6.079], [1.701, 10.98, 9.143], [11.179, 6.407, 1.341], [3.347, 2.547, 1.38], [12.463, 7.791, 6.091], [3.514, 9.568, 7.259], [11.69, 10.774, 6.002], [11.66, 13.733, 5.664], [9.322, 6.489, 4.512], [11.257, 7.226, 12.524], [5.7, 10.395, 7.249], [11.967, 8.996, 13.926], [6.857, 7.745, 5.29]], "Te": [[6.201, 11.749, 5.182], [13.231, 6.974, 10.91], [2.704, 6.212, 0.854], [11.227, 9.149, 7.849], [8.122, 1.907, 6.029], [5.528, 3.827, 1.837], [6.067, 11.614, 9.429], [5.526, 6.284, 10.287], [7.333, 2.445, 0.195], [1.277, 1.183, 4.412]]}}, "run_times": ["melt and quench on a learned NEP in LAMMPS, and an anneal on PET-MAD-S 1.6, 6 runs (99 to 101 atoms): 1,061 to 1,288 s each on 4 vCPUs (AMD EPYC).", "r²SCAN+rVV10 relaxation in VASP, 6 runs (99 to 101 atoms): 579 to 1,479 s each on 16 vCPUs (AMD EPYC, Intel Xeon).", "r²SCAN response to a field in VASP, 4 runs (99 to 101 atoms): 3,644 to 6,607 s each on 16 vCPUs (AMD EPYC).", "r²SCAN+rVV10 elastic constants in VASP, 6 runs (99 to 101 atoms): 654 to 2,455 s each on 16 vCPUs (AMD EPYC, Intel Xeon).", "HSE06 levels in VASP, 4 runs (99 to 101 atoms): 135 to 248 s each on 16 vCPUs (AMD EPYC, Intel Xeon).", "r²SCAN optical spectrum in VASP, 4 runs (99 to 101 atoms): 626 to 1,082 s each on 16 vCPUs (AMD EPYC, Intel Xeon).", "r²SCAN+rVV10 force constants in VASP, 2 runs (101 atoms): 596 to 640 s each on 16 vCPUs (AMD EPYC, Intel Xeon)."]}